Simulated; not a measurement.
{"formula": "Ca2MnPt3Si4", "space_group": "P-4m2", "property": "altermagnetism and spin splitting", "method": {"name": "r²SCAN", "program": "dft", "known_error": "Its classing of a given order agreed with a second analysis for all 137 antiferromagnets in our tests, so it is as sure as the calculated order and structure."}, "notes": ["In the calculated order, spins are opposed in half of the Mn–Mn pairs at 4.11 Å and in all at 5.82 Å. The real crystal's pattern can be another.", "The values leave out spin–orbit coupling.", "The remaining notes are on the crystal's structure and ground state.", "r²SCAN can give a metal moments that are too large, or that the real one lacks, and can choose the wrong order."], "caution": "The crystal's structure or ground state is in some doubt; see the notes after the results.", "structure": {"cell": {"a": 4.114, "c": 10.244}, "sites": [["Ca", "2g", 0, 0.5, 0.2511], ["Mn", "1a", 0, 0, 0], ["Pt", "1b", 0.5, 0.5, 0], ["Pt", "2g", 0, 0.5, 0.6251], ["Si", "1c", 0.5, 0.5, 0.5], ["Si", "1d", 0, 0, 0.5], ["Si", "2g", 0, 0.5, 0.863]], "relaxed_in": "r²SCAN", "starting_structure": "a calculated one from the Alexandria database"}, "values": {"is_altermagnet": false, "largest_spin_moment_within_a_sphere_μB": 3.41}, "ground_state": {"method": "r²SCAN", "program": "dft", "energy_above_hull_meV_per_atom": 0, "magnetic_order": "antiferromagnetic"}, "notes_on_the_results": {"notes": ["It isn't an altermagnet, since a translation takes one spin's atoms to the other's, which makes the two spins' bands the same at every k-point. None of the orders that were searched is one.", "The remaining notes are on the crystal's structure and ground state.", "In its magnetic order, a distortion shifts atoms by up to 0.01 Å, which is averaged out in the structure that is given."]}}